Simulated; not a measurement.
{"formula": "Cs2In3", "space_group": "I4/mmm", "property": "Seebeck coefficient against doping and temperature", "of": {"carriers": "electrons"}, "method": {"name": "Boltzmann equation at a constant relaxation time, on HSE06's bands with spin–orbit coupling, as our own script fitted them to its levels and r²SCAN's", "program": "The DFT code and BoltzTraP2 26.3.1", "known_error": "In our tests on five undoped semimetals at 300 K, it had the wrong sign in two, and missed the measured coefficients by 8 to 79 μV/K, while it gave another, Fe₂VAl, a false gap of about 1 eV. In later tests with the DFT code on ScAs and WSi₂, whose bands overlap by over 1 eV, it had the right signs, and missed their small coefficients by up to 7 μV/K. In our tests on 16 doped crystals with gaps under 1 eV in r²SCAN, it missed 66 measured coefficients by 20 μV/K in the median, and nine in ten by under 70."}, "notes": ["BoltzTraP2 interpolated the bands from 212 k-points that symmetry leaves distinct, and misses further points near the edges by about 1 meV.", "The undoped values hang on the gap, and the coefficient above all on the assumption that electrons and holes have the same relaxation time.", "Each mass is that of one parabolic band with as many electrons and the same conductivity or Seebeck coefficient. Those are of the electrons alone, and count the undoped crystal's own among them.", "While one sign of carrier conducts, the coefficient depends on how the relaxation time changes with energy, and not on its length. The second set of values has scattering in proportion to the density of states, which in doped crystals missed measurements by more, nearly always falling short, and sometimes had the wrong sign.", "The highest power factor is sought among the dopings of 10¹⁷ to 10²¹ per cm³ that give the coefficient the carriers' own sign, and leave the Fermi level within 0.5 eV of the gap.", "Doping only moves the Fermi level in the static crystal's bands, which is crude at 10²¹ per cm³. Phonon drag and polarons are left out, and whether the crystal can be so doped or so heated isn't calculated."], "caution": "Some of these results are doubtful; see the notes after them.", "structure": {"cell": {"a": 6.97, "c": 16.777}, "sites": [["Cs", "4d", 0, 0.5, 0.25], ["Cs", "4e", 0, 0, 0.3881], ["In", "4e", 0, 0, 0.1392], ["In", "8i", 0.2949, 0, 0]], "relaxed_in": "r²SCAN", "starting_structure": "a calculated one from the Materials Project"}, "values": {"net_doping_per_cm3": [1e+18, 1e+19, 1e+20, 1e+21], "seebeck_coefficient_microvolt_per_K": {"300 K": [-305, -177, -48, -26], "600 K": [-160, -186, -97, -46], "900 K": [-122, -137, -133, -63]}, "seebeck_coefficient_with_scattering_by_density_of_states_microvolt_per_K": {"300 K": [-298, -141, -10, 4], "600 K": [-184, -165, -39, 18], "900 K": [-135, -132, -68, 25]}, "seebeck_coefficient_by_axis_microvolt_per_K": {"a": {"300 K": [-307, -174, -44, -19], "600 K": [-159, -182, -88, -34], "900 K": [-113, -127, -119, -50]}, "c": {"300 K": [-210, -297, -104, -39], "600 K": [-190, -266, -182, -70], "900 K": [-223, -242, -231, -90]}}, "conductivity_over_relaxation_time_1e18_per_ohm_m_s": {"300 K": [0.37, 2.5, 16, 53], "600 K": [2.0, 2.9, 14, 52], "900 K": [4.6, 5.1, 12, 50]}, "conductivity_over_relaxation_time_by_axis_1e18_per_ohm_m_s": {"a": {"300 K": [0.54, 3.7, 22, 52], "600 K": [2.9, 4.1, 19, 53], "900 K": [6.4, 7.0, 16, 51]}, "c": {"300 K": [0.021, 0.15, 3.6, 54], "600 K": [0.32, 0.45, 3.9, 52], "900 K": [1.2, 1.3, 4.4, 47]}}, "undoped_seebeck_coefficient_microvolt_per_K": {"300 K": -250, "600 K": -154, "900 K": -121}, "undoped_seebeck_coefficient_with_scattering_by_density_of_states_microvolt_per_K": {"300 K": -313, "600 K": -184, "900 K": -135}, "undoped_seebeck_coefficient_by_axis_microvolt_per_K": {"a": {"300 K": -261, "600 K": -152, "900 K": -111}, "c": {"300 K": 82, "600 K": -175, "900 K": -220}}, "undoped_conductivity_over_relaxation_time_1e18_per_ohm_m_s": {"300 K": 0.21, "600 K": 1.9, "900 K": 4.6}, "undoped_conductivity_over_relaxation_time_by_axis_1e18_per_ohm_m_s": {"a": {"300 K": 0.3, "600 K": 2.8, "900 K": 6.3}, "c": {"300 K": 0.019, "600 K": 0.31, "900 K": 1.2}}, "undoped_carriers_of_each_sign_per_cm3": {"300 K": 6.3e+17, "600 K": 8.1e+18, "900 K": 2.6e+19}, "fermi_level_above_the_conduction_band_bottom_eV": {"300 K": [-0.05, 0.01, 0.15, 0.48], "600 K": [-0.05, -0.02, 0.13, 0.47], "900 K": [-0.04, -0.03, 0.1, 0.44]}, "conductivity_mass_in_electron_masses": {"300 K": [0.1, 0.11, 0.18, 0.53], "600 K": [0.14, 0.15, 0.2, 0.54], "900 K": [0.2, 0.2, 0.24, 0.56]}, "seebeck_mass_in_electron_masses": {"300 K": [0.38, 0.37, 0.35, 0.86], "600 K": [0.37, 0.37, 0.38, 0.77], "900 K": [0.39, 0.4, 0.41, 0.71]}, "highest_power_factor_over_relaxation_time_1e10_W_per_m_K2_s": {"300 K": 8.0, "600 K": 15, "900 K": 22}, "doping_at_that_power_factor_per_cm3": {"300 K": 1e+19, "600 K": 4e+19, "900 K": 1e+20}, "seebeck_coefficient_at_that_power_factor_microvolt_per_K": {"300 K": -168, "600 K": -142, "900 K": -123}, "gap_of_these_bands_eV": 0.16}, "ground_state": {"method": "r²SCAN", "program": "dft", "energy_above_hull_meV_per_atom": 0, "magnetic_order": "none"}, "notes_on_the_results": {"notes": ["The bands are r²SCAN's, corrected by a fit to HSE06's own levels at 35 k-points. Near the edges the fit misses a point that is left out of it by about 5 meV, on average.", "The bands have a gap of 0.16 eV, against next to no gap or overlap in r²SCAN with spin–orbit coupling. HSE06 was made self-consistent on a thin k-mesh, which can widen a narrow gap by about 0.05 eV.", "Within 0.3 eV of their bottom, the conduction bands have minima at the zone-boundary point k = (0.5, 0.5, 0.5) (one valley) and at Γ (one valley, 0.13 eV higher). Here k is in the reciprocal axes of the conventional cell. Valleys with a barrier of under 15 meV between them count as one.", "If the real crystal has a gap, even HSE06 may leave it too narrow or closed, since the structure was relaxed without one, which can move the bonds that set it.", "The undoped crystal's own electrons and holes change the coefficient by 10 μV/K or more up to 10¹⁸ per cm³ at 300 K, up to 10¹⁹ at 600 K and up to 10²⁰ at 900 K, and the second set's often at heavier doping and lower temperature too. Those values hang on the gap, and on giving electrons and holes the same relaxation time.", "The values without an axis are for grains of all orientations side by side. It can conduct under 5% as well along c as it does at best, so the coefficient there is of little use, and a few carriers of the other sign can set it.", "The remaining notes are on the crystal's structure and ground state.", "The crystal's relaxation began in space group I-4m2 with 10 atoms in the primitive cell, and ended within 0.03 Å of the higher symmetry of space group I4/mmm.", "The ground state's bands, in r²SCAN, touch or overlap only slightly, and that functional can close a real gap."]}, "run_times": {"this_property": ["r²SCAN+SOC single point with band energies, 6 runs (10 atoms, 75 k-points): from 10 s (bands at 16 k-points) to 50 s (bands at 75 k-points) on 16 vCPUs, summing to 2.1 min.", "Gaussian-process model of a hybrid's correction to the bands, 3 runs: 1 s each on 4 vCPUs (Intel Xeon), summing to 3 s.", "HSE06+SOC single point with band energies, 2 runs (10 atoms, 9 k-points, light settings): 74 s (bands at 14 k-points) and 77 s (bands at 18 k-points) on 16 vCPUs (AMD EPYC).", "BoltzTraP2, band interpolation and Boltzmann transport (10 atoms, 8 bands, 212 irreducible k-points): 6 s on 4 vCPUs (Intel Xeon).", "BoltzTraP2, band interpolation and search for valleys (10 atoms, 8 bands, 212 irreducible k-points): 5 s on 4 vCPUs (Intel Xeon).", "Together these used 75 vCPU-minutes."]}}